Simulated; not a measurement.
{"formula": "TaPd4Au4", "space_group": "I4/mmm", "property": "optical response and colour of a metal", "method": {"name": "r²SCAN", "program": "dft", "known_error": "In our tests on 21 metals, its reflectance near 633 nm missed the measured one by 4 percentage points in the median, but by 19 to 28 in copper, TiN and AuAl₂, and in an earlier test by 38 in VN."}, "notes": ["The spectrum is that of independent particles, without local fields or spin–orbit coupling. The free electrons' damping isn't calculated, but taken as 0.1 eV. The transitions between bands are smeared by 0.1 eV, and their lifetimes, which would smooth peaks and dips, are left out.", "A reflectance is a flat surface's at normal incidence, and the colour is that of its mirror reflection in daylight. They and ε are means over polarisations. The film is free-standing and has that mean ε, and the sunlight is AM1.5G. The sphere is far smaller than the wavelength, and a value for a range is a mean over photon energy. The dip is the lowest clear local minimum from 390 to 750 nm, and its place is only rough.", "r²SCAN puts the filled d bands of Au too high, so any transitions from them begin too low, in a true metal by some tenths of an eV.", "The lowest plasmon is taken as the first energy at which ε₁ rises through zero with an ε₂ under 2, or under 5 if that zero is sharp."], "structure": {"cell": {"a": 8.685, "c": 3.869}, "sites": [["Ta", "2a", 0, 0, 0], ["Pd", "8h", 0.3423, 0.3423, 0], ["Au", "8i", 0.3276, 0, 0]], "relaxed_in": "r²SCAN", "starting_structure": "a calculated one, made by putting other elements into a structure from the Materials Project or the Crystallography Open Database and relaxing it with the learned potential PET-OMat"}, "values": {"unscreened_plasma_energy_of_free_electrons_eV": 4.09, "least_unscreened_plasma_energy_over_polarisations_eV": 3.96, "polarisation_of_plasmon_and_onset": "none, as they are those of the mean ε", "lowest_plasmon_eV": null, "interband_onset_eV": null, "reflectance_percent": {"450 nm": 58, "550 nm": 61, "633 nm": 63, "650 nm": 62}, "permittivity_at_633_nm": {"ε1": -3.5, "ε2": 30}, "dip_in_reflectance": {"wavelength_nm": 480, "reflectance_percent": 57}, "interband_ε2": {"0.5 eV": 55, "0.75 eV": 35, "1 eV": 37, "1.25 eV": 39, "1.5 eV": 48, "2 eV": 30, "3 eV": 19, "5 eV": 6.0}, "plasmonic_quality_−ε1/ε2_at_633_nm": 0.11, "colour_CIELAB": {"L*": 83, "a*": 1, "b*": 3, "C*": 3}, "sunlight_absorbed_by_an_opaque_piece_percent": 37, "daylight_through_a_10_nm_film_percent": 17, "width_of_hyperbolic_range_eV": 0.0, "absorption_of_a_small_sphere_in_water_um2_per_um3": {"400 to 700 nm": 12, "700 to 1350 nm": 3.3}, "mean_interband_ε2_from_800_to_2500_nm": 41}, "ground_state": {"method": "r²SCAN", "program": "dft", "energy_above_hull_meV_per_atom": 4, "magnetic_order": "none"}, "notes_on_the_results": {"notes": ["The free electrons' plasma energy is 4.09 eV (4.0 across c and 4.3 along c). The mean ε₁ first rises through zero at 0.78 eV, but with an ε₂ of 38 that is too damped to count as a plasmon. The mean ε has no plasmon up to 24 eV.", "Up to 8 eV, the mean ε₂ of the transitions between bands has a local peak of 49 at 1.4 eV. It is already over 1 at 0.3 eV, the lowest energy that is looked at, so no onset is given.", "At 633 nm, by axis, ε is −6.4 + 28i across c and 2.4 + 35i along c. Depending on the polarisation, it reflects 63% across c and 61% along c, a contrast of 2 points.", "The absorption of a small sphere of it in water has no strong, clear peak between 0.5 and 5 eV, but rises to 85 μm² per μm³ by 5 eV. The sphere's plasmon needs ε₁ near −3.5 and a small ε₂.", "From 1.49 eV to 2.00 eV, ε₁ is negative for one polarisation and positive for another, and that is the widest of several such stretches. But to count as hyperbolic it has to be larger in size than ε₂ in both, and no such range is 0.05 eV wide. Within that stretch it comes nearest at 1.80 eV, where ε is −8.6 + 30i across c and 4.8 + 32i along c."]}, "run_times": {"this_property": ["r²SCAN single point with independent-particle optics (9 atoms, 375 k-points, 152 bands, k·p interpolation between the k-points): 77 s on 4 vCPUs (AMD EPYC)."]}}